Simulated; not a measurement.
{"formula": "Th2CCl3", "space_group": "C2/m", "property": "spin–orbit splittings at the band edges", "method": {"name": "r²SCAN with spin–orbit coupling", "program": "dft", "known_error": "In our tests on 11 semiconductors with no atom heavier than tellurium, r²SCAN's split-off energies were typically 5% under the measured ones (in Carrier and Wei, arXiv:cond-mat/0403409), while its gaps are usually too narrow, and its spin splittings have had only one test against measurement (Sakano et al., arXiv:1205.3005)."}, "notes": ["The bands, and so the gap, were made self-consistent with spin–orbit coupling, with no atom moved.", "The crystal has an inversion, which with time reversal keeps every level twofold, so no band's spins are split.", "Coordinates of k are in the reciprocal axes of the conventional cell."], "caution": "The crystal's structure or ground state is in some doubt; see the notes after the results.", "values": {"r²SCAN_gap_without_the_coupling_eV": 0.48, "r²SCAN_gap_with_the_coupling_eV": 0.46, "valence_top_at": "near k = (0.33, 0.5, 0)", "conduction_bottom_at": "near k = (1, 0.19, −0.5)", "valence_spin_splitting_meV": 0, "valence_spin_splitting_coefficient_α_eV_Å": 0, "conduction_spin_splitting_meV": 0, "conduction_spin_splitting_coefficient_α_eV_Å": 0}, "structure": {"cell": {"a": 15.876, "b": 4.129, "c": 10.524, "beta": 117.23}, "sites": [["Th", "4i", 0.088, 0, 0.4497], ["Th", "4i", 0.3686, 0, 0.2108], ["C", "4i", 0.079, 0, 0.6678], ["Cl", "4i", 0.1642, 0, 0.0216], ["Cl", "4i", 0.2691, 0, 0.3857], ["Cl", "4i", 0.4463, 0, 0.7714]], "relaxed_in": "r²SCAN+rVV10", "starting_structure": "a calculated one from the Alexandria database"}, "ground_state": {"method": "r²SCAN+rVV10", "program": "dft", "energy_above_hull_meV_per_atom": 14, "magnetic_order": "none"}, "notes_on_the_results": {"notes": ["Without the coupling, neither edge is a threefold level that lies clear of the other bands, so no split-off energy is given.", "The remaining notes are on the crystal's structure and ground state.", "In r²SCAN+rVV10, a gap as narrow as this crystal's is often half the real one, or less."]}, "run_times": {"this_property": ["r²SCAN single point, 2 runs (12 atoms): 7 s (36 k-points) and 24 s (144 k-points) on 4 vCPUs.", "r²SCAN single point with band energies, 2 runs (12 atoms, 81 k-points): 5 s (bands at 32 k-points) and 9 s (bands at 132 k-points) on 16 vCPUs (AMD EPYC).", "r²SCAN single point with band energies (12 atoms, 81 k-points, bands at 15 k-points): 10 s on 4 vCPUs (AMD EPYC).", "r²SCAN+SOC single point with band energies (12 atoms, 54 k-points, with a search for the band edges over many further k-points): 11 s on 16 vCPUs (AMD EPYC).", "Together these used 9.4 vCPU-minutes."]}}